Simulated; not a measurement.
{"material": "amorphous Si₇₇Y₂₃ oxynitride with 47% N", "nominal_atomic_percent": {"N": 28.4, "O": 32.02, "Si": 30.48, "Y": 9.1}, "how_its_cells_were_made": "The learned potential PET-MAD-S 1.6 cooled 6 melts of about 98 atoms (starting temperature 3800 to 4400 K) at 83 to 96 K/ps, with its pressure corrected to DFT's, to 45% of their starting temperature, and then to 300 K in a few ps. VASP, in r²SCAN+rVV10 without spin, then relaxed each glass's atoms and volume at 0 K. Springs kept the hot anions from pairing. So fast a quench leaves more disorder than a real glass has, and the composition may really crystallise or unmix.", "cell": "Number 2 of 6. One cell's values scatter about the glass's.", "atoms_in_the_cell": {"N": 27, "O": 31, "Si": 29, "Y": 9}, "structure": {"method": "A learned potential's quench, last relaxed in r²SCAN+rVV10 by our DFT code.", "cubic_cell_side_angstrom": 10.646, "positions_angstrom": {"N": [[8.34, 8.67, 8.77], [5.04, 3.16, 4.68], [9.27, 3.99, 2.5], [9.59, 3.53, 7.87], [7.99, 2.79, 4.66], [7.87, 1.03, 2.41], [5.12, 1.09, 2.62], [9.31, 6.12, 8.64], [2.85, 1.08, 3.75], [2.47, 6.87, 1.47], [8.65, 8.81, 1.92], [3.0, 1.4, 0.27], [1.72, 9.88, 5.57], [6.37, 2.96, 7.05], [4.09, 0.43, 8.57], [0.94, 9.68, 8.25], [5.12, 6.97, 0.37], [1.41, 3.48, 4.47], [10.25, 1.1, 9.41], [7.11, 9.25, 4.17], [4.54, 10.27, 5.23], [3.44, 8.38, 7.58], [1.83, 6.4, 4.07], [10.04, 5.59, 5.15], [5.73, 6.46, 8.14], [6.81, 9.65, 6.56], [8.41, 7.5, 6.15]], "O": [[3.54, 3.33, 9.0], [5.76, 4.58, 10.14], [10.45, 8.1, 3.98], [3.38, 8.84, 10.26], [3.64, 3.31, 2.35], [7.55, 5.97, 1.17], [0.54, 8.94, 1.41], [7.84, 6.14, 3.64], [10.23, 3.94, 10.2], [4.31, 6.24, 3.33], [3.39, 5.97, 9.63], [1.3, 4.99, 8.59], [5.24, 7.62, 5.65], [1.87, 1.76, 8.28], [6.76, 3.22, 2.12], [8.04, 2.55, 9.84], [0.16, 1.03, 4.09], [0.11, 1.18, 6.63], [6.02, 1.42, 0.19], [2.18, 4.1, 0.39], [10.02, 6.49, 2.02], [9.46, 9.96, 5.57], [6.15, 9.54, 1.67], [3.17, 8.89, 3.32], [0.92, 7.53, 6.44], [7.3, 5.03, 5.89], [5.7, 9.08, 9.09], [1.21, 2.45, 2.06], [8.05, 10.45, 10.56], [7.0, 0.58, 8.44], [3.57, 5.8, 6.7]], "Si": [[10.32, 4.8, 8.76], [2.95, 7.17, 3.06], [10.13, 8.18, 2.36], [4.29, 2.16, 3.53], [5.17, 5.97, 9.62], [3.18, 1.67, 9.25], [8.78, 7.38, 7.8], [1.41, 2.02, 3.67], [8.41, 6.04, 5.18], [6.64, 3.43, 5.48], [3.05, 10.15, 4.53], [7.52, 9.89, 2.6], [6.4, 1.63, 1.77], [0.49, 6.91, 4.96], [4.53, 7.04, 7.04], [8.12, 9.11, 5.53], [8.19, 2.74, 3.0], [8.65, 5.57, 2.29], [9.62, 2.63, 9.35], [0.22, 0.07, 5.43], [1.78, 8.82, 7.04], [7.34, 1.08, 9.95], [0.65, 0.7, 8.15], [2.57, 2.7, 1.18], [4.06, 9.42, 8.81], [2.55, 4.52, 9.47], [5.73, 9.13, 5.26], [7.02, 9.58, 8.24], [3.46, 7.27, 0.25]], "Y": [[10.04, 3.31, 5.65], [3.31, 4.8, 4.93], [5.57, 5.16, 1.82], [5.39, 1.09, 6.81], [7.22, 4.41, 8.31], [3.98, 10.28, 1.51], [7.14, 8.11, 0.31], [10.1, 9.69, 10.3], [0.83, 4.81, 2.5]]}}, "density": {"method": "The volume that VASP's r²SCAN+rVV10 gave after the learned potential's quench.", "known_error": "It was 4% from the measured density (root mean square) in 45 oxide glasses and dense films.", "g_per_cm3": 3.43}, "thermal_conductivity": {"method": "Calculated by the harmonic theory of Allen and Feldman, in r²SCAN+rVV10 without spin, by our plane-wave PAW DFT code. That relaxed the cell's atoms again at its volume, to 0.003 eV/Å, and found its force constants by perturbation theory, at 500 eV and Γ. They were interpolated to 4×4×4 wavevectors, with the long-ranged forces of the Born charges. A mode's diffusivity sums its couplings to the others by the heat flux, and we gave that sum's delta function a Gaussian's standard deviation of 1.6 meV, which is four spacings of the lower half of the modes. The modes have Bose–Einstein statistics, and the structure is frozen at every temperature. Anharmonicity, the long free paths of sound waves, any electrons' heat and a film's interfaces are left out.", "known_error": "It usually reads low, and it failed its check on films. For about 55 bulk oxide glasses at room temperature, it gave a median 0.8 of the measured value, and 0.65 to 1.1 for eight in ten. About a quarter of those were measured as diffusivities, which we multiplied by our own heat capacities. For 19 oxide and nitride films the median was 0.8 too, but that range was 0.5 to 1.6, and it predicted the changes between one laboratory's films no better than assuming none. In–Zn and In–Ga–Zn oxides read 0.45 to 0.75, and no oxide of Hf or Zr could be checked. Other temperatures are nearly unchecked, and the cold values can be much lower still, as Si₃N₄'s was at 100 K.", "at_300_k_w_per_m_k": 0.853, "along_x_y_and_z_at_300_k_w_per_m_k": [0.837, 0.91, 0.814], "by_temperature_w_per_m_k": {"100 K": 0.393, "150 K": 0.566, "200 K": 0.691, "250 K": 0.783, "300 K": 0.853, "400 K": 0.949, "500 K": 1.01, "600 K": 1.05}}, "dielectric_response": {"method": "Perturbation theory in r²SCAN+rVV10 by our DFT code, on a shifted 2×2×2 mesh, with the ions' part from the harmonic modes at Γ. One soft mode can dominate that part in a cell.", "known_error": "These weren't themselves checked against measurements. In 356 oxide cells both constants were a median 2% above those of a method in VASP, whose static constant erred by about 25% against measured oxides. That one was 1.6 to 1.8 times too high for five of nine films with much La or Zr, and only 0.4 to 0.6 of the four highest measured constants, those of Nb₂O₅, SrTa₂O₆, LaLuO₃ and a bismuth borate.", "electronic_dielectric_constant": 3.53, "static_dielectric_constant": 9.01, "mean_born_charges_e": {"N": -2.36, "O": -1.98, "Si": 3.19, "Y": 3.59}}, "run_times": ["r²SCAN+rVV10 relaxation, perturbation theory with a field and Allen–Feldman sums in our DFT code (96 atoms): 384 s on 16 vCPUs (AMD EPYC)."]}